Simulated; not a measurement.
{"title": "The resistivity that dilute N adds to TiSi2 (C49)", "method": "Plane-wave PAW DFT in our DFT code, at 570 eV with a Fermi–Dirac smearing of 0.1 eV. In a small cell of 72 sites, r²SCAN relaxed each defect from one or more shaken starts with no symmetry, and the lowest end was searched for lower electronic and magnetic states in each functional but LAK, which is run without spin, and only where r²SCAN finds no moment. A moment that gains under 0.01 eV is dropped. That form, and up to two within 0.2 eV of it, were then relaxed with their symmetry held in a large cell of 216 sites at the crystal's own lattice, which chose between them. The resistivity is that of a lone defect in the infinite metal, to all orders in the large cell's self-consistent potential (on 3×3×3 k-points), and is averaged over its equivalent sites and orientations. One at.% is one defect for each 100 of the crystal's atoms. Between the sites, one further start was the lowest form of a wider search of ours, in which learned potentials proposed forms and VASP relaxed them. Its end was ranked in the large cell too, and is taken if it's lower by about 0.02 eV or more. At the Ti site and the Si site 4c (number 2), a separate search in that small cell began with the guest in holes beside the empty site, or in the place of an unlike neighbour that had moved onto it. A few of its lowest new ends were further starts, and were ranked in the large cell too. One is taken if it's lower by about 0.02 eV or more. At the Ti site, that search had one more start, which was modelled on the lowest form of a wider search of ours, in which learned potentials proposed forms and VASP relaxed them. PBEsol, RPBE and LAK take the same structure, scaled to their own volume of the crystal. It's the cold, dilute limit, with no phonons, clusters or Kondo effect, and with no spin–orbit coupling unless that is named.", "our tests": "In our r²SCAN tests on about ten symmetric defects in six good metals, a denser mesh or a smearing of 0.04 eV changed the resistivity by at most 2%, and a cell of half the size by at most 4% (or 5% for one very weak scatterer). On 28 impurities' places, about twice as many fresh starts of the same kinds found nothing lower by more than about 0.01 eV, but other kinds of start often did. The functionals' spread is no bound on the error. Every guest between the sites also had a separate search, which began with it in a host atom's place. That found a lower form for about one in twelve, all in compounds, and their records give that form or tell of it. About half of all the guests between the sites also had a wider search in VASP, which led to a form lower than ours for about 4% of them, so some of the rest probably have one too. Where H, B, C, N, O, F, P, S, Cl or Ar stands for a host atom, it was also searched from farther off that site. That found a lower form or pair at about one site in five, as their records say. Other guests had that search only in a few roomy hosts. About 600 of the searched sites also had a wider search in VASP, which led to a still lower form or pair at about 4% of them, so some of the rest probably have one too.", "lab check": "This method passed its lab check on elemental metals. The main method differed from the measured residual resistivities of 67 solutes and vacancies, in 12 elemental metals, by 30% on average, where our limit for passing is 35%. The 6 vacancies were off by a factor of 1.6 on average (5 too high), and the 12 solutes in cobalt by a factor of 1.6 on average (11 too low). The worst was a magnetic solute, too low by a factor of 4.9 in r²SCAN, but within a quarter in three other functionals. The main method differed from 6 less certain values, among them Ru's only two, by a factor of 2.3 on average. We found no measurement for Rh, Ir or a compound.", "host": {"formula": "TiSi2", "structure": "C49", "space group": "Cmcm (63)", "a, b and c in r²SCAN, Å": [3.528, 13.514, 3.565]}, "defects": [{"defect": "N between the sites", "the added resistivity in the dilute limit, in µΩ·cm per at.%, as a mean over directions": {"r²SCAN": 41.6, "PBEsol": 39.6, "RPBE": 41.8, "LAK": 42.5}, "the methods' range, as % of their mean": 7, "that resistivity along each axis, in r²SCAN": {"a": 24.7, "b": 69.8, "c": 30.5}, "that resistivity from the small cell, in r²SCAN": {"relaxed": 41.5}, "the relaxed defect, in r²SCAN": {"nearest atoms' distances from it, Å (and those of their sites in the perfect crystal)": ["1 Si at 1.75 (1.59)", "2 Si at 1.87 (2.03)", "2 Ti at 2.07 (1.83)"], "largest move of a host atom, Å": 0.25, "swelling of the crystal at a fixed number of sites, Å³, from the stress": 10.0, "Bader charge, e": -2.39, "host atoms' median Bader charges, e": {"Ti": 1.25}}, "search": {"starts": 8, "of which ended in this form": 1, "next lowest ends, in r²SCAN": [{"eV higher, in the large cell": 0.33, "nearest atoms": {"Si": 2, "Ti": 3}, "shortest distance, Å": 1.75}, {"eV higher, in the large cell": 0.34, "nearest atoms": {"Si": 3, "Ti": 2}, "shortest distance, Å": 1.81}, {"eV higher, in the small cell": 0.88, "nearest atoms": {"Si": 3, "Ti": 1}, "shortest distance, Å": 1.74}]}}, {"defect": "N bound to a vacancy on the Ti site", "the added resistivity in the dilute limit, in µΩ·cm per at.%, as a mean over directions": {"r²SCAN": 96.5, "PBEsol": 91.2, "RPBE": 103.0, "LAK": 98.4}, "the methods' range, as % of their mean": 12, "that resistivity along each axis, in r²SCAN": {"a": 71.4, "b": 156.0, "c": 62.1}, "that resistivity from the small cell, in r²SCAN": {"relaxed": 98.5, "with the host's atoms left on their sites": 98.8}, "the relaxed defect, in r²SCAN": {"nearest atoms' distances from it, Å (and those of their sites in the perfect crystal)": ["1 Si at 1.75 (1.64)", "2 Si at 1.79 (2.02)", "1 Ti at 2.16 (2.01)"], "largest move of a host atom, Å": 0.26, "distance from the site's middle, Å": 1.63, "swelling of the crystal at a fixed number of sites, Å³, from the stress": 1.9, "Bader charge, e": -2.37, "host atoms' median Bader charges, e": {"Ti": 1.25}}, "search": {"starts": 12, "of which ended in this form": 1, "next lowest ends, in r²SCAN": [{"eV higher, in the large cell": 0.2, "nearest atoms": {"Si": 3, "Ti": 1}, "shortest distance, Å": 1.79}, {"eV higher, in the small cell": 0.58, "nearest atoms": {"Si": 2}, "shortest distance, Å": 1.71}, {"eV higher, in the small cell": 0.69, "nearest atoms": {"Si": 4}, "shortest distance, Å": 1.9}]}}, {"defect": "N bound to a vacancy on the Si site 4c (number 1)", "the added resistivity in the dilute limit, in µΩ·cm per at.%, as a mean over directions": {"r²SCAN": 41.2, "PBEsol": 39.4, "RPBE": 44.0, "LAK": 42.9}, "the methods' range, as % of their mean": 11, "that resistivity along each axis, in r²SCAN": {"a": 29.6, "b": 65.7, "c": 28.3}, "that resistivity from the small cell, in r²SCAN": {"relaxed": 40.0, "with the host's atoms left on their sites": 48.7}, "the relaxed defect, in r²SCAN": {"nearest atoms' distances from it, Å (and those of their sites in the perfect crystal)": ["1 Si at 1.82 (1.78)", "1 Si at 1.91 (1.98)", "2 Ti at 1.94 (1.78)"], "largest move of a host atom, Å": 0.2, "distance from the site's middle, Å": 1.94, "swelling of the crystal at a fixed number of sites, Å³, from the stress": 4.3, "Bader charge, e": -2.05, "host atoms' median Bader charges, e": {"Ti": 1.25}}, "search": {"starts": 10, "of which ended in this form": 1, "next lowest ends, in r²SCAN": [{"eV higher, in the small cell": 0.4, "nearest atoms": {"Si": 1}, "shortest distance, Å": 1.73}, {"eV higher, in the small cell": 0.49, "nearest atoms": {"Si": 2, "Ti": 3}, "shortest distance, Å": 1.89}, {"eV higher, in the small cell": 0.54, "nearest atoms": {"Si": 1, "Ti": 3}, "shortest distance, Å": 1.81}]}}, {"defect": "N in a hole 2.3 Å from a vacancy on the Si site 4c (number 2)", "the added resistivity in the dilute limit, in µΩ·cm per at.%, as a mean over directions": {"r²SCAN": 73.0, "PBEsol": 68.4, "RPBE": 72.6, "LAK": 75.5}, "the methods' range, as % of their mean": 10, "that resistivity along each axis, in r²SCAN": {"a": 31.2, "b": 137.0, "c": 51.2}, "that resistivity from the small cell, in r²SCAN": {"relaxed": 74.6, "with the host's atoms left on their sites": 82.5}, "the relaxed defect, in r²SCAN": {"nearest atoms' distances from it, Å (and those of their sites in the perfect crystal)": ["2 Si at 1.76 (1.79)", "2 Ti at 2.03 (1.80)"], "largest move of a host atom, Å": 0.24, "distance from the site's middle, Å": 2.26, "swelling of the crystal at a fixed number of sites, Å³, from the stress": 2.9, "Bader charge, e": -2.22, "host atoms' median Bader charges, e": {"Ti": 1.25}}, "search": {"starts": 7, "of which ended in this form": 1, "next lowest ends, in r²SCAN": [{"eV higher, in the large cell": 0.71, "nearest atoms": {"Si": 2, "Ti": 2}, "shortest distance, Å": 1.76}, {"eV higher, in the large cell": 0.72, "nearest atoms": {"Si": 2, "Ti": 1}, "shortest distance, Å": 1.84}, {"eV higher, in the large cell": 0.88, "nearest atoms": {"Si": 2, "Ti": 1}, "shortest distance, Å": 1.84}]}}], "where it sits": {"about": "Each place's energy over the lowest one's, in eV, with any host atom that it replaces returned to the crystal. Vibrations are left out, and this doesn't say how much dissolves. The energies depend on the host's chemical potentials, and are given at the two outer bounds, where one of its own point defects costs nothing. A compound that forms a second phase first can stop an eV or more short of either. A functional is left out if those defects lack it, or if in it they would form by themselves. A place that is lowest at both bounds is lowest at any composition, and otherwise these don't settle it.", "at the bound that is rich in Ti": {"between the sites": {"r²SCAN": 0.51, "PBEsol": 0.29, "RPBE": 0.46}, "bound to a vacancy on the Ti site": {"r²SCAN": 1.92, "PBEsol": 1.91, "RPBE": 1.73}, "bound to a vacancy on the Si site 4c (number 1)": {"r²SCAN": 0.0, "PBEsol": 0.0, "RPBE": 0.0}, "in a hole 2.3 Å from a vacancy on the Si site 4c (number 2)": {"r²SCAN": 0.23, "PBEsol": 0.1, "RPBE": 0.22}}, "at the bound that is rich in Si": {"between the sites": {"r²SCAN": 1.02, "PBEsol": 0.91, "RPBE": 0.91}, "bound to a vacancy on the Ti site": {"r²SCAN": 0.0, "PBEsol": 0.0, "RPBE": 0.0}, "bound to a vacancy on the Si site 4c (number 1)": {"r²SCAN": 1.73, "PBEsol": 1.88, "RPBE": 1.55}, "in a hole 2.3 Å from a vacancy on the Si site 4c (number 2)": {"r²SCAN": 1.97, "PBEsol": 1.98, "RPBE": 1.77}}, "halfway between those": {"between the sites": {"r²SCAN": 0.0, "PBEsol": 0.0, "RPBE": 0.0}, "bound to a vacancy on the Ti site": {"r²SCAN": 0.19, "PBEsol": 0.35, "RPBE": 0.18}, "bound to a vacancy on the Si site 4c (number 1)": {"r²SCAN": 0.1, "PBEsol": 0.34, "RPBE": 0.09}, "in a hole 2.3 Å from a vacancy on the Si site 4c (number 2)": {"r²SCAN": 0.33, "PBEsol": 0.43, "RPBE": 0.31}}}, "series": ["The resistivity of N between the sites in conductors for wiring", "The resistivity of foreign atoms between the sites of TiSi2 (C49)", "The resistivity of N in place of an atom in conductors for wiring", "The resistivity of foreign atoms on the Ti site of TiSi2 (C49)", "The resistivity of foreign atoms on the Si site 4c (number 1) of TiSi2 (C49)", "The resistivity of foreign atoms on the Si site 4c (number 2) of TiSi2 (C49)"], "structures, in r²SCAN": {"crystal": {"primitive vectors, Å": [[3.5275, 0.0, 0.0], [0.0, 0.0, 3.5654], [1.7638, -6.7569, 0.0]], "atoms, Å": ["Ti 1.7638 -5.3624 2.6741", "Ti 3.5275 -1.3945 0.8914", "Si 1.7638 -0.7882 2.6741", "Si 3.5275 -5.9687 0.8914", "Si 3.5275 -3.374 2.6741", "Si 1.7638 -3.3829 0.8914"], "supercell, in primitive vectors": [[-3, -3, 0], [3, -3, 0], [2, 0, 2]]}, "N between the sites": {"place in the crystal, Å": [1.764, -4.97, 0.891], "nearest atoms, from there": ["N 0 0 0", "Si 0 1.752 0", "Si 1.609 -0.963 0", "Si -1.609 -0.963 0", "Ti 0 -0.429 -2.028", "Ti 0 -0.429 2.028", "Si -1.782 1.634 -1.849", "Si 1.782 1.634 -1.849", "Si 1.782 1.634 1.849", "Si -1.782 1.634 1.849", "Ti 0 -3.237 0", "Si 1.742 -2.542 -1.769", "Si -1.742 -2.542 -1.769", "Si -1.742 -2.542 1.769", "Si 1.742 -2.542 1.769", "Si 3.512 1.587 0", "Si -3.512 1.587 0", "Ti 3.479 -0.386 1.768", "Ti -3.479 -0.386 -1.768", "Ti 3.479 -0.386 -1.768", "Ti -3.479 -0.386 1.768", "Si 0 1.626 3.613", "Si 0 1.626 -3.613", "Ti 1.761 3.559 0", "Ti -1.761 3.559 0"]}, "N bound to a vacancy on the Ti site": {"place of the site that lost its atom, Å": [1.764, -5.362, 2.674], "nearest atoms, from there": ["N 0 0.355 1.59", "Si 1.548 -0.541 1.655", "Si -1.548 -0.541 1.655", "Si 1.645 -0.531 -1.702", "Si -1.645 -0.531 -1.702", "Si 0 1.905 -1.697", "Si 1.812 2.024 -0.061", "Si -1.812 2.024 -0.061", "Si 0 2.1 1.75", "Si -1.729 -2.165 0.002", "Si 1.729 -2.165 0.002", "Ti 0 -2.807 -1.801", "Ti 0 -2.874 1.801", "Ti 3.494 0.004 0.002", "Ti -3.494 0.004 0.002", "Ti 0 0.011 -3.567", "Ti 0 -0.003 3.724", "Si 3.524 1.98 1.78", "Si -3.524 1.98 1.78", "Si 3.54 1.991 -1.798", "Si -3.54 1.991 -1.798", "Si -1.746 -2.1 3.505", "Si 1.746 -2.1 3.505", "Si -1.755 1.998 -3.569", "Si 1.755 1.998 -3.569", "Si 1.765 2.019 3.596", "Si -1.765 2.019 3.596"]}, "N bound to a vacancy on the Si site 4c (number 1)": {"place in the crystal, Å": [1.764, -0.788, 2.674], "nearest atoms, from there": ["N -1.848 -0.603 0", "Si 0.034 1.395 -1.704", "Si 0.034 1.395 1.704", "Ti 1.786 -0.601 1.842", "Ti 1.786 -0.601 -1.842", "Ti -1.79 -0.605 -1.941", "Ti -1.79 -0.605 1.941", "Ti -1.766 2.156 0", "Ti 1.762 2.179 0", "Si 1.732 -2.507 0", "Si -1.738 -2.511 0", "Si 0.019 -2.566 1.813", "Si 0.019 -2.566 -1.813", "Si 3.463 -0.002 0", "Si -3.57 -0.006 0", "Si 0.034 0.03 3.6", "Si 0.034 0.03 -3.6", "Si -0.005 4.14 0", "Si 3.523 1.574 -1.785", "Si 3.523 1.574 1.785", "Si -3.532 1.589 1.802", "Si -3.532 1.589 -1.802", "Ti -1.747 2.172 3.563", "Ti -1.747 2.172 -3.563", "Ti 1.753 2.18 -3.567", "Ti 1.753 2.18 3.567", "Ti -0.006 -4.534 0"]}, "N in a hole 2.3 Å from a vacancy on the Si site 4c (number 2)": {"place of the site that lost its atom, Å": [3.528, -3.374, 2.674], "nearest atoms, from there": ["N 0 2.258 0", "Si 1.692 -0.023 -1.755", "Si 1.692 -0.023 1.755", "Si -1.692 -0.023 1.755", "Si -1.692 -0.023 -1.755", "Ti 1.81 -2.005 0", "Ti -1.81 -2.005 0", "Ti 0 2.045 2.015", "Ti 0 2.045 -2.015", "Si 1.747 2.497 0", "Si 0 -2.479 1.771", "Si -1.747 2.497 0", "Si 0 -2.479 -1.771", "Si 3.48 -0.013 0", "Si -3.48 -0.013 0", "Si 0 -0.02 3.596", "Si 0 -0.02 -3.596", "Si 0 -4.098 0", "Ti 3.499 1.975 -1.78", "Ti 3.499 1.975 1.78", "Ti -3.499 1.975 -1.78", "Ti -3.499 1.975 1.78", "Ti 1.767 -2 3.591", "Ti -1.767 -2 3.591", "Ti -1.767 -2 -3.591", "Ti 1.767 -2 -3.591", "Ti 0 4.716 0", "Si -1.784 4.145 -1.816", "Si -1.784 4.145 1.816", "Si 1.784 4.145 -1.816", "Si 1.784 4.145 1.816"]}}, "run_times": ["r²SCAN relaxation of the perfect crystal in our DFT code (6 atoms): 19 s on 8 vCPUs (AMD EPYC).", "r²SCAN relaxations from several starts, without symmetry, in our DFT code, 7 runs (72 to 73 atoms): 312 to 2,546 s each on 16 vCPUs (AMD EPYC, Intel Xeon, Intel Xeon 6975P-C).", "r²SCAN relaxation in our DFT code, 9 runs (216 to 217 atoms): 245 to 855 s each on 16 vCPUs (AMD EPYC, AMD EPYC 9755, Intel Xeon, Intel Xeon 6975P-C).", "r²SCAN search for lower electronic states in our DFT code, 4 runs (72 to 73 atoms): 704 to 988 s each on 16 vCPUs (AMD EPYC 9755, Intel Xeon, Intel Xeon 6975P-C).", "PBEsol stresses of the perfect crystal, for its volume, in our DFT code (6 atoms): 44 s on 8 vCPUs (AMD EPYC).", "PBEsol search for lower electronic states in our DFT code, 4 runs (72 to 73 atoms): 128 to 283 s each on 16 vCPUs (AMD EPYC, AMD EPYC 9755).", "RPBE stresses of the perfect crystal, for its volume, in our DFT code (6 atoms): 44 s on 8 vCPUs (AMD EPYC).", "RPBE search for lower electronic states in our DFT code, 4 runs (72 to 73 atoms): 158 to 262 s each on 16 vCPUs (AMD EPYC, AMD EPYC 9755).", "r²SCAN residual resistivity in our DFT code, 11 runs (72 to 217 atoms): 238 to 1,089 s each on 16 vCPUs (AMD EPYC, AMD EPYC 9755, Intel Xeon).", "PBEsol residual resistivity in our DFT code, 4 runs (216 to 217 atoms): 402 to 1,129 s each on 16 vCPUs (AMD EPYC, AMD EPYC 9755).", "RPBE residual resistivity in our DFT code, 4 runs (216 to 217 atoms): 349 to 1,005 s each on 16 vCPUs (AMD EPYC, Intel Xeon, Intel Xeon 6975P-C).", "LAK stresses of the perfect crystal, for its volume, in our DFT code (6 atoms): 48 s on 8 vCPUs (AMD EPYC).", "LAK residual resistivity in our DFT code, 4 runs (216 to 217 atoms): 351 to 1,085 s each on 16 vCPUs (AMD EPYC, AMD EPYC 9755, Intel Xeon).", "r²SCAN single point on the perfect supercell in our DFT code, 2 runs (72 to 216 atoms): 15 to 43 s each on 16 vCPUs (AMD EPYC).", "PBEsol single point on the perfect supercell in our DFT code (216 atoms): 36 s on 16 vCPUs (AMD EPYC).", "RPBE single point on the perfect supercell in our DFT code (216 atoms): 34 s on 16 vCPUs (AMD EPYC).", "r²SCAN stresses of the perfect crystal, for its volume, in our DFT code (6 atoms): 57 s on 8 vCPUs (AMD EPYC).", "r²SCAN relaxation in our DFT code, in which at least one calculation stopped for want of memory: 207 s on 16 vCPUs (AMD EPYC).", "r²SCAN relaxation in our DFT code (216 atoms): 41 s on one H100."]}